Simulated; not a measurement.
{"formula": "FrMnF4·2H2O", "space_group": "C2/c", "property": "effective masses", "method": {"name": "r²SCAN+U without spin–orbit coupling or phonons, as the bare bands' conductivity masses, averaged over each edge's carriers at 300 K", "program": "The DFT code and BoltzTraP2 26.3.1"}, "notes": ["A carrier's mass is the harmonic mean over directions.", "The distance to the next band is the least at one k-point, among the states within 0.1 eV of the edge.", "A density-of-states mass is that of one band with both spins which would hold as many carriers.", "The moments are held in their order, which a real crystal may have lost at 300 K. Another order, even of nearly the same energy, can halve or double a heavy mass.", "Values are capped at 50 mₑ. A heavier mass is only rough, and the interpolation's noise can make it far too light.", "These masses can depend strongly on the U, and with the same U two codes differed by a quarter in one of our tests. Real carriers in such a crystal may hop as small polarons, which are left out.", "The remaining notes are on the crystal's structure and ground state.", "Nearly all the compounds of Fr from which the hull is built are copies of like elements' compounds, so a missing competing phase is likelier than usual.", "In our tests on five chlorides and bromides, the gap in r²SCAN with a U was up to 1.5 eV too narrow. We have tested no fluoride, whose gap may be several eV too narrow.", "r²SCAN+U can choose the wrong magnetic order, or give one to a crystal that really has none."], "caution": "Some of these results are doubtful; see the notes after them.", "structure": {"cell": {"a": 11.922, "b": 6.756, "c": 9.372, "beta": 122.12}, "sites": [["Fr", "4e", 0, 0.2227, 0.25], ["Mn", "4c", 0.25, 0.25, 0], ["O", "8f", 0.1303, 0.351, 0.733], ["H", "8f", 0.0493, 0.2813, 0.6508], ["H", "8f", 0.1707, 0.4047, 0.6735], ["F", "8f", 0.0948, 0.1683, 0.9836], ["F", "8f", 0.2295, 0.4973, 0.5625]], "relaxed_in": "r²SCAN+U (U = 1.7 eV on Mn)", "starting_structure": "a guess, made by putting other elements into another crystal's structure, with its cell estimated from like compounds, by learned potentials and a fit to DFT's volumes"}, "values": {"electron_mass_mₑ": 35, "electron_masses_by_direction_mₑ": {"along a": 17, "along b": 41, "normal to the ab plane": "over 50"}, "electron_density_of_states_mass_mₑ": 16, "effective_density_of_conduction_states_at_300_K_per_cm3": 1.6e+21, "conduction_bottom_at": "Γ", "distance_to_the_next_conduction_band_of_its_spin_eV": 0.0, "distance_to_the_conduction_bottom_of_the_other_spin_eV": 1.97, "hole_mass_mₑ": 11, "hole_masses_by_direction_mₑ": {"at 6° from the normal to the ab plane": 6.8, "at 6° from a": 14, "along b": 17}, "hole_density_of_states_mass_mₑ": 5.6, "effective_density_of_valence_states_at_300_K_per_cm3": 3.4e+20, "valence_top_at": "Γ", "distance_to_the_next_valence_band_of_its_spin_eV": 0.02, "distance_to_the_valence_top_of_the_other_spin_eV": 1.58}, "ground_state": {"method": "r²SCAN+U", "program": "dft", "energy_above_hull_meV_per_atom": 0, "magnetic_order": "ferromagnetic", "kind_of_order_is_decided_in_this_method": false}, "notes_on_the_results": {"notes": ["Electrons, whose edge lies at Γ: 17.2 mₑ along a, 41.3 along b and 380 normal to the ab plane, with a harmonic mean of 35.3. Their density-of-states mass, that of one band with both spins which would hold as many carriers as all their valleys do, is 15.8 mₑ. At the edge's own wavevector, the next band of its spin lies 0.03 eV higher. Among the states within 0.1 eV of the edge, that vertical distance falls to zero. The other spin's edge lies about 1.97 eV higher.", "The gap of these bands, 2.34 eV, is well under HSE06's, 4.13, but HSE06 can overstate the gaps of such compounds, so either may be the nearer.", "The remaining notes are on the crystal's structure and ground state.", "The magnetic order is undecided, since the lowest states are too close to rank with confidence.", "The gap depends on the order: in r²SCAN+U and on the same k-points, another state, with opposed spins and no net moment, has a gap that is 0.07 eV wider."], "on_the_method": {"known_error": "We have no test on magnets or on bands as narrow as its electrons' and holes', whose masses depend strongly on the functional and the U, and whose real carriers often hop as small polarons."}}, "run_times": {"this_property": ["r²SCAN+U single point with band energies, 5 runs (24 atoms, 144 k-points, spin-polarised): from 61 s (bands at 26 k-points) to 3.0 min (bands at 320 k-points) on 16 vCPUs (Intel Xeon), summing to 9.6 min.", "BoltzTraP2, band interpolation and Boltzmann transport (24 atoms, 4 bands, 233 irreducible k-points): 3 s on 4 vCPUs (AMD EPYC).", "Together these used 2.6 vCPU-hours."]}}